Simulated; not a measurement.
{"formula": "SrCuSF", "space_group": "P4/nmm", "property": "point defect", "of": {"defect": "S vacancy"}, "method": {"name": "r²SCAN supercell at one k-point, searched from several starting structures in PBEsol, corrected for its size, and set against HSE06's band edges", "program": "VASP 6.6.1, with our DFT code for the band edges and the permittivity, and pydefect 0.10.1 for the correction", "known_error": "Seven anion vacancies' levels were 0.6 eV from measured ones on average; formation energies were 0.5 eV off for Schottky and Frenkel pairs, nearly all in halides, and a like calculation of neutral oxygen vacancies was 0.8 eV off."}, "notes": ["Charges from +2 to −2 were calculated, in a supercell of 64 atoms whose images lie 11.1 Å apart. There, at one mean-value k-point, away from Γ, VASP relaxed twelve defect structures with PBEsol, and then, with r²SCAN, the best at each charge that the defect held. A relaxation stops, often at its first step in the second functional, once it is predicted to gain under 4 meV more in the first or 8 meV in the second, and that gain is counted. One that runs out of steps may have up to 50 meV left. The size correction (after Kumagai and Oba) uses a static permittivity of 10.9 to 13.3 by axis.", "F₂ is taken as no richer than at 1000 K and 1 bar, and all else is at 0 K.", "The remaining notes are on the crystal's structure and ground state.", "r²SCAN puts Cu's and Ag's filled d levels too high, so such a compound's gap is typically 0.6 to 1.1 eV too narrow, and can close."], "caution": "Some of these results are doubtful; see the notes after them.", "values": {"host_band_gap_eV": 2.87, "stable_charges": null, "transition_levels": [{"charges": "+2/0", "above_valence_band_eV": null, "below_conduction_band_eV": null}, {"charges": "0/-1", "above_valence_band_eV": null, "below_conduction_band_eV": null}, {"charges": "-1/-2", "above_valence_band_eV": null, "below_conduction_band_eV": null}], "formation_energy_with_fermi_level_at_valence_band_top_eV": {"+2": null, "0": 2.36, "-1": 5.12, "-2": null}, "formation_energy_with_fermi_level_in_mid_gap_eV": 2.36, "growth_for_these_energies": {"favours_the_defect": "most", "chemical_potentials_from_elements_at_0_K_eV": {"S": -0.8}, "in_equilibrium_with": ["elemental Cu", "solid SrF₂ from the Materials Project", "solid SrS from the Materials Project"]}, "opposite_growth": {"chemical_potentials_from_elements_at_0_K_eV": {"S": -0.34}, "in_equilibrium_with": ["solid SrF₂ from the Materials Project", "solid SrS from the Materials Project", "solid CuS from the Materials Project"], "adds_to_formation_energy_eV": 0.46}, "unpaired_electrons": {"+2": 0, "0": 0, "-1": 1, "-2": null}}, "structure": {"origin_choice": 2, "cell": {"a": 3.935, "c": 8.664}, "sites": [["Sr", "2c", 0.25, 0.25, 0.3308], ["Cu", "2a", 0.75, 0.25, 0], ["S", "2c", 0.25, 0.25, 0.8396], ["F", "2b", 0.75, 0.25, 0.5]], "relaxed_in": "r²SCAN", "starting_structure": "a calculated one from the Materials Project"}, "ground_state": {"method": "r²SCAN", "program": "our DFT code", "energy_above_hull_meV_per_atom": 0, "magnetic_order": "none"}, "notes_on_the_results": {"notes": ["Aligned by the mean electrostatic potential, HSE06's valence-band top lies 0.71 eV below r²SCAN's, and its conduction-band bottom 0.10 eV above r²SCAN's, whose gap is 2.06 eV with the supercell's settings. Unless it is said below, a deep level stays put while those edges move, so its depth changes by that edge's shift.", "At a charge of +2, its 4 nearest Cu (at first 2.41 Å away) move about 0.45 Å outwards. At a charge of 0, its 4 nearest Cu (at first 2.41 Å away) move by up to 0.5 Å inwards. At a charge of −1, with one unpaired electron and 56% of the atoms' spin on four Cu, its 4 nearest Cu (at first 2.41 Å away) move by up to 0.8 Å inwards. At a charge of −2, one Cu atom nearby moves 1.1 Å towards the site, and then has 3 Cu at 2.32 to 2.40 Å, 1 S at 2.70 Å and 2 Sr at 3.04 Å, while one other Cu atom moves 1.0 Å towards the site.", "This method gives each carrier all of its band edge's move from r²SCAN to HSE06, or none of it, though a carrier may really take a part. Carriers that several atoms near the defect share are given none, which may leave the calculated state too low at a charge of +2. Carriers in a wide orbital are given all of it, which raises the calculated state by 0.7 eV at a charge of +1, and may be too much. So the energy at a charge of +2 or +1 turns on that, and isn't settled. That leaves the list of stable charges and the level (+2/0) unsettled.", "These numbers aren't settled, and are only for information. With the Fermi level at the valence-band top, the formation energy came out at 1.18 eV at a charge of +2 and 2.52 eV at +1. Counted from the valence-band top, the runs put the level (+2/0) at 0.59 eV.", "The charge −1 is stable by only 0.02 eV, which is within this method's error, so it may not be stable at all. Only the nearest neighbours are listed, so longer bonds may be left out. HSE06 often makes so wide a gap too narrow, by a few tenths of an eV or, in the widest, by over 2 eV, so levels may lie further from one edge or both than is given, and one just inside the true gap may be missed. The edges' error also passes into the formation energies of charged states, and of those with a shallow or localised carrier.", "Separate calculations, on this crystal or similar ones, suggest that, at a charge of −2, the vacancy may have a lower structure than this search found, in which an atom of another element has left its own site for the empty one. So the values that this is estimated to change most aren't given, and others may be off by some tenths of an eV. The other values and notes are for the structures that were found, which may persist behind a barrier that wasn't calculated."]}, "run_times": {"this_property": ["Our DFT code, r²SCAN single point (8 atoms, 64 k-points): 7 s on 4 vCPUs (AMD EPYC).", "Our DFT code, HSE06 single point (8 atoms, 64 k-points): 14 s on 16 vCPUs (AMD EPYC).", "Our DFT code, r²SCAN single point with band energies (8 atoms, 128 k-points, bands at 4 k-points): 9 s on 4 vCPUs (AMD EPYC).", "Our DFT code, r²SCAN DFPT Γ-point phonons, permittivity and Born charges with their ground state (8 atoms, 100 k-points, further k-points of its own for the field's response): 30 s on 16 vCPUs (AMD EPYC).", "pydefect, finite-size charge corrections, 13 runs: 2 s each on 4 vCPUs (Intel Xeon), summing to 26 s.", "Its runs, timed or not, include those on the perfect crystal, and any on an element, but not those behind its hull of competing phases."]}}